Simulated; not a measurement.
{"material": "amorphous Hf₅₆La₃₅Si₉ oxide", "nominal_atomic_percent": {"Hf": 19.82, "La": 12.39, "O": 64.6, "Si": 3.19}, "how_its_cells_were_made": "The learned potential PET-MAD-S 1.6 cooled 6 melts of about 98 atoms (starting temperature 4300 to 4500 K) at 95 to 99 K/ps, with its pressure corrected to DFT's, to 45% of their starting temperature, and then to 300 K in a few ps. VASP, in r²SCAN+rVV10 without spin, then relaxed each glass's atoms and volume at 0 K. Springs kept the hot anions from pairing. So fast a quench leaves more disorder than a real glass has, and the composition may really crystallise or unmix.", "cell": "Number 1 of 6. One cell's values scatter about the glass's.", "atoms_in_the_cell": {"Hf": 20, "La": 12, "O": 64, "Si": 3}, "structure": {"method": "A learned potential's quench, last relaxed in r²SCAN+rVV10 by our DFT code.", "cubic_cell_side_angstrom": 11.088, "positions_angstrom": {"Hf": [[3.89, 7.85, 5.44], [7.13, 4.05, 1.52], [2.06, 4.83, 5.35], [3.78, 3.98, 0.8], [9.6, 10.04, 7.87], [10.85, 9.36, 2.22], [1.14, 10.18, 5.1], [6.21, 1.59, 10.32], [7.18, 1.62, 6.56], [1.18, 10.1, 10.15], [4.24, 5.83, 8.52], [8.78, 9.95, 4.72], [4.93, 2.59, 3.59], [2.29, 7.2, 0.31], [5.93, 7.18, 11.03], [4.57, 6.31, 2.84], [8.4, 6.66, 2.79], [10.96, 4.87, 2.03], [1.56, 7.83, 7.92], [6.88, 4.84, 5.52]], "La": [[7.1, 0.2, 2.32], [0.93, 4.51, 8.7], [10.16, 6.95, 5.68], [9.72, 7.09, 10.49], [3.62, 2.17, 6.82], [10.06, 1.59, 10.95], [3.55, 10.25, 1.72], [4.33, 9.87, 8.52], [10.79, 1.79, 7.07], [6.97, 7.64, 7.52], [1.44, 2.1, 3.36], [8.15, 4.24, 8.78]], "O": [[5.54, 3.31, 0.19], [9.55, 7.92, 1.61], [5.33, 9.1, 6.28], [2.56, 3.33, 10.44], [5.08, 4.39, 2.51], [2.03, 0.77, 10.89], [1.12, 4.41, 3.61], [6.47, 2.33, 8.46], [8.51, 9.14, 9.4], [3.03, 6.4, 4.27], [2.34, 6.41, 9.33], [6.78, 2.45, 2.64], [8.6, 0.7, 7.69], [3.39, 2.41, 2.1], [3.26, 3.23, 4.72], [10.2, 2.94, 9.09], [5.27, 7.79, 9.21], [7.9, 2.85, 11.03], [7.44, 6.33, 10.0], [2.06, 9.81, 8.28], [8.4, 9.11, 6.55], [8.33, 7.94, 4.21], [4.54, 5.63, 10.57], [5.5, 6.51, 4.74], [5.31, 0.42, 0.74], [9.0, 5.05, 1.3], [2.97, 5.64, 1.61], [5.79, 3.04, 5.41], [1.17, 6.2, 6.66], [3.06, 9.22, 10.71], [5.33, 0.42, 6.26], [1.81, 0.92, 5.62], [4.0, 9.51, 4.25], [5.91, 5.41, 7.47], [3.64, 7.39, 7.37], [7.58, 4.87, 3.65], [3.23, 4.48, 7.36], [10.48, 10.74, 6.02], [2.04, 8.64, 5.9], [6.34, 10.64, 9.33], [1.5, 8.4, 1.66], [6.68, 9.9, 4.2], [8.08, 0.78, 5.01], [10.75, 8.94, 4.29], [6.56, 6.24, 1.69], [6.88, 8.96, 0.35], [10.06, 5.67, 8.75], [0.77, 3.62, 6.28], [0.61, 5.88, 0.46], [4.95, 0.6, 3.75], [10.14, 5.97, 3.52], [1.82, 1.99, 8.44], [10.88, 0.04, 9.03], [0.74, 8.14, 9.99], [4.39, 7.79, 1.46], [7.99, 0.26, 11.01], [10.76, 8.37, 7.56], [10.89, 10.43, 0.53], [8.2, 6.04, 6.43], [1.33, 10.73, 3.14], [9.27, 10.58, 2.82], [4.14, 1.36, 9.36], [11.01, 2.89, 1.67], [8.14, 3.4, 6.49]], "Si": [[5.31, 10.38, 4.97], [2.65, 1.81, 9.82], [7.44, 9.98, 10.32]]}}, "density": {"method": "The volume that VASP's r²SCAN+rVV10 gave after the learned potential's quench.", "known_error": "It was 4% from the measured density (root mean square) in 45 oxide glasses and dense films.", "g_per_cm3": 7.73}, "thermal_conductivity": {"method": "Calculated by the harmonic theory of Allen and Feldman, in r²SCAN+rVV10 without spin, by our plane-wave PAW DFT code. That relaxed the cell's atoms again at its volume, to 0.003 eV/Å, and found its force constants by perturbation theory, at 500 eV and Γ. They were interpolated to 4×4×4 wavevectors, with the long-ranged forces of the Born charges. A mode's diffusivity sums its couplings to the others by the heat flux, and we gave that sum's delta function a Gaussian's standard deviation of 1 meV, which is four spacings of the lower half of the modes. The modes have Bose–Einstein statistics, and the structure is frozen at every temperature. Anharmonicity, the long free paths of sound waves, any electrons' heat and a film's interfaces are left out.", "known_error": "It usually reads low, and it failed its check on films. For about 55 bulk oxide glasses at room temperature, it gave a median 0.8 of the measured value, and 0.65 to 1.1 for eight in ten. About a quarter of those were measured as diffusivities, which we multiplied by our own heat capacities. For 19 oxide and nitride films the median was 0.8 too, but that range was 0.5 to 1.6, and it predicted the changes between one laboratory's films no better than assuming none. In–Zn and In–Ga–Zn oxides read 0.45 to 0.75, and no oxide of Hf or Zr could be checked. Other temperatures are nearly unchecked, and the cold values can be much lower still, as Si₃N₄'s was at 100 K.", "at_300_k_w_per_m_k": 0.755, "along_x_y_and_z_at_300_k_w_per_m_k": [0.732, 0.807, 0.726], "by_temperature_w_per_m_k": {"100 K": 0.399, "150 K": 0.538, "200 K": 0.638, "250 K": 0.707, "300 K": 0.755, "400 K": 0.813, "500 K": 0.845, "600 K": 0.864}}, "dielectric_response": {"method": "Perturbation theory in r²SCAN+rVV10 by our DFT code, on a shifted 2×2×2 mesh, with the ions' part from the harmonic modes at Γ. One soft mode can dominate that part in a cell.", "known_error": "These weren't themselves checked against measurements. In 356 oxide cells both constants were a median 2% above those of a method in VASP, whose static constant erred by about 25% against measured oxides. That one was 1.6 to 1.8 times too high for five of nine films with much La or Zr, and only 0.4 to 0.6 of the four highest measured constants, those of Nb₂O₅, SrTa₂O₆, LaLuO₃ and a bismuth borate.", "electronic_dielectric_constant": 4.14, "static_dielectric_constant": 22.1, "mean_born_charges_e": {"Hf": 4.94, "La": 4.19, "O": -2.49, "Si": 3.49}}, "run_times": ["r²SCAN+rVV10 relaxation, perturbation theory with a field and Allen–Feldman sums in our DFT code (99 atoms): 780 s on 16 vCPUs (AMD EPYC)."]}